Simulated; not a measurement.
{"formula": "AgZnPO4", "space_group": "P2_1", "property": "point defect", "of": {"defect": "Ag vacancy", "site": ["Ag", "2a", 0.459, 0.0055, 0.5073]}, "method": {"name": "r²SCAN supercell at one k-point, searched from several starting structures in PBEsol, corrected for its size, and set against HSE06's band edges", "program": "VASP 6.6.1, with our DFT code for the band edges and the permittivity, and pydefect 0.10.1 for the correction"}, "notes": ["The remaining notes are on the crystal's structure and ground state.", "r²SCAN puts Cu's and Ag's filled d levels too high, so such a compound's gap is typically 0.8 to 1.5 eV too narrow, and can close."], "caution": "Some of these results are doubtful; see the notes after them.", "values": {"stable_charges": null, "transition_levels": null, "formation_energy_with_fermi_level_at_valence_band_top_eV": null, "formation_energy_with_fermi_level_in_mid_gap_eV": null}, "structure": {"cell": {"a": 5.009, "b": 8.322, "c": 8.889, "beta": 90.42}, "sites": [["Ag", "2a", 0.0392, 0, -0.0018], ["Ag", "2a", 0.459, 0.0055, 0.5073], ["Zn", "2a", 0.0555, 0.6927, 0.6689], ["Zn", "2a", 0.4785, 0.6879, 0.171], ["P", "2a", 0.0211, 0.3098, 0.6652], ["P", "2a", 0.4368, 0.2979, 0.1655], ["O", "2a", 0.1574, 0.7789, 0.474], ["O", "2a", 0.1641, 0.8195, 0.1967], ["O", "2a", 0.1734, 0.4703, 0.6519], ["O", "2a", 0.2301, 0.1745, 0.6821], ["O", "2a", 0.2565, 0.798, 0.8266], ["O", "2a", 0.3243, 0.2101, 0.3039], ["O", "2a", 0.3289, 0.4717, 0.163], ["O", "2a", 0.3403, 0.2139, 0.0199]], "relaxed_in": "r²SCAN", "starting_structure": "a calculated one from the Alexandria database"}, "ground_state": {"method": "r²SCAN", "program": "our DFT code", "energy_above_hull_meV_per_atom": 9, "magnetic_order": "none"}, "notes_on_the_results": {"notes": ["Charges from +1 to −1 were calculated, in a supercell of 56 atoms whose images lie 9.7 Å apart. There, at one mean-value k-point, away from Γ, VASP relaxed seven defect structures with PBEsol, and then, with r²SCAN, the best at each charge that the defect held. A relaxation stops, often at its first step in the second functional, once it is predicted to gain under 4 meV more in the first or 8 meV in the second, and that gain is counted. One that runs out of steps may have up to 50 meV left. The size correction (after Kumagai and Oba) uses a static permittivity of 8.0 to 8.6 by axis. Of two sites it is on the one that is lowest at a charge of −1, by 0.19 eV in PBEsol. Its other charges were started only there, and on another site its levels may differ.", "The band edges are HSE06's, by our DFT code, 3.9 eV apart. Aligned by the mean electrostatic potential, HSE06's valence-band top lies 0.95 eV below r²SCAN's, and its conduction-band bottom 0.48 eV above r²SCAN's, whose gap is 2.46 eV with the supercell's settings. Unless it is said below, a deep level stays put while those edges move, so its depth changes by that edge's shift.", "The defect's levels aren't settled, since at a charge of +1 the whole cell rearranged. Started from the same rearrangement, the perfect supercell gains nothing that matters in PBEsol, so the rearrangement is the defect's own, and reaches too far for this cell.", "The study goes on without counting those runs of the defect, so none of the numbers below is settled. That leaves no calculated state at a charge of +1, though one there may be stable. It may lie far lower, so any formation energy below may be far too high, and any charge beyond those that were calculated is a guess. As the Fermi level rises through the gap, the defect's charge goes from 0 to −1. (0/−1) lies 1.60 eV above the valence-band top and 2.29 eV below the conduction-band bottom: its hole traps itself on a single Ag (one with 4 O neighbours). That comes from the closed shell's own orbital, counted from the band edge, which avoids the self-interaction that spreads such a carrier. This level moves with that edge, so HSE06's shift is no part of its depth.", "At a charge of −1, its 4 nearest O (at first 2.35 to 2.57 Å away) move about 0.1 Å outwards. At a charge of 0 the defect has the trapped hole. 71% of its orbital is on one Ag, with 15% in all on two O nearby. The Ag's 4 bonds to O, of 2.33 to 2.52 Å, change by between −0.29 and +0.21 Å. The Ag moves 0.47 Å relative to those neighbours.", "Formation energy, not settled: 0.30 eV with the Fermi level in mid-gap (0.65 eV at the valence-band top and −1.64 eV at the conduction-band bottom), with a chemical potential, counted from the element at 0 K, of 0.00 eV for Ag, in equilibrium with elemental Ag, solid Ag₃PO₄ (structure by analogy), solid Zn₃(PO₄)₂ from the Materials Project and solid Zn₂P₂O₇ from the Materials Project. By these energies the crystal can't form from O₂ at 1000 K and 1 bar (−1.10 eV for O), so the growth that needs the least of that gas is taken, whether or not it is the best. Where the energy is below zero, the defect would form until it had moved the Fermi level.", "At a charge of 0 the defect can capture an electron from the conduction-band bottom, which frees 2.29 eV. Its luminescence isn't settled, since its levels aren't, so these numbers are only for information. The atoms then move, by 8.7 amu^½ Å in mass-weighted distance, and give 1.27 eV to phonons, so the emission peaks at 1.02 eV. Of that relaxation, 0.32 eV is the correction for the cell's size, mostly for the ions' polarisation beyond it. The motion and its forces are only those within the cell. By the forces that set off that motion, the phonons' mean energy is 54 meV, and so the Huang–Rhys factor is 23. That makes the band 0.62 eV wide at half its height in the cold, and 0.70 eV at 300 K. The two states' parabolas cross 0.20 eV up, which is the classical barrier to capture without light. Any error in HSE06's gap passes into these energies.", "At a charge of +1 at least one starting structure didn't settle, or rearranged the whole cell, and is left out.", "The remaining notes are on the crystal's structure and ground state.", "The crystal lies 9 meV per atom above another structure of this formula, a measured one (COD 2228075) in space group P2_1/c."], "on_the_method": {"known_error": "This sort of defect wasn't checked systematically, but donors' levels deeper than 0.1 eV were 0.4 eV from measured ones on average, and anion vacancies' 0.6 eV; formation energies were 0.5 eV off for Schottky and Frenkel pairs, nearly all in halides, and a like calculation of neutral oxygen vacancies was 0.8 eV off."}}, "run_times": {"this_property": ["Our DFT code, r²SCAN single point (28 atoms, 24 k-points): 37 s on 4 vCPUs (Intel Xeon).", "Our DFT code, HSE06 single point with band energies (28 atoms, 45 k-points, bands at 4 k-points): 10 min on 16 vCPUs (Intel Xeon).", "Our DFT code, r²SCAN single point with band energies (28 atoms, 54 k-points, bands at 4 k-points): 16 s on 16 vCPUs (Intel Xeon).", "Our DFT code, r²SCAN DFPT Γ-point phonons, permittivity and Born charges with their ground state (28 atoms, 54 k-points, further k-points of its own for the field's response): 5.4 min on 16 vCPUs (Intel Xeon).", "pydefect, finite-size charge corrections, 14 runs: 2 to 4 s each on 4 vCPUs, summing to 33 s.", "Its runs, timed or not, include those on the perfect crystal, and any on an element, but not those behind its hull of competing phases."]}}